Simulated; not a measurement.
{"formula": "CuAu6Zn3", "space_group": "P2_1/m", "property": "plasma frequency and Fermi velocity", "method": {"name": "r²SCAN", "program": "The DFT code and BoltzTraP2 26.3.1", "known_error": "In our tests on 28 metals, its plasma frequencies missed the measured ones by 13% in the median and were mostly too high, most of all in the magnets Fe and FeSn, at 1.7 and 2.6 times the measured."}, "notes": ["The sums over the Fermi surface are at 300 K, without spin–orbit coupling. The plasma frequency is Drude's, unscreened. All electrons are taken to have one mean free path λ, which isn't calculated. Correlations that make electrons heavier are left out."], "caution": "Some of these results are doubtful; see the notes after them.", "structure": {"cell": {"a": 7.478, "b": 4.593, "c": 9.876, "beta": 110.99}, "sites": [["Cu", "2e", 0.1157, 0.25, 0.0758], ["Au", "2e", 0.1023, 0.25, 0.5764], ["Au", "2e", 0.2891, 0.25, 0.365], ["Au", "2e", 0.5074, 0.25, 0.6671], ["Au", "2e", 0.5158, 0.25, 0.1709], ["Au", "2e", 0.729, 0.25, 0.983], ["Au", "2e", 0.9343, 0.25, 0.7918], ["Zn", "2e", 0.3181, 0.25, 0.8773], ["Zn", "2e", 0.7036, 0.25, 0.4746], ["Zn", "2e", 0.9067, 0.25, 0.2709]], "relaxed_in": "r²SCAN", "starting_structure": "a calculated one from the Alexandria database"}, "values": {"plasma_frequency_eV": 6.96, "rms_fermi_velocity_1e5_m_per_s": 10.7, "resistivity_times_mean_free_path_1e-16_ohm_m2": 11.4, "lowest_plasma_frequency_eV": 6.12, "highest_plasma_frequency_eV": 8.26, "resistivity_times_mean_free_path_along_best_axis_1e-16_ohm_m2": 8.55, "resistivity_times_mean_free_path_along_worst_axis_1e-16_ohm_m2": 14.1}, "ground_state": {"method": "r²SCAN", "program": "dft", "energy_above_hull_meV_per_atom": 17, "magnetic_order": "none"}, "notes_on_the_results": {"notes": ["The plasma frequency is 8.26 eV along b, 6.31 at 4° from the normal to the ab plane and 6.12 at 4° from a, with a root mean square of 6.96. On their own k-mesh, these sums have 0.25 states per eV and atom at the Fermi level.", "The resistivity times λ is 8.55 × 10⁻¹⁶ Ω m² along b, 13.3 at 7° from the normal to the ab plane and 14.1 at 7° from a, with a harmonic mean of 11.4.", "A check of the slopes at some points suggests that the interpolation makes the plasma frequency about 4% too low."]}, "run_times": {"this_property": ["r²SCAN single point with band energies, 36 runs (20 atoms, 144 k-points): from 28 s (bands at 180 k-points) to 2.4 min (bands at 565 k-points) on 16 vCPUs, summing to 54 min.", "BoltzTraP2, band interpolation and Boltzmann transport, 4 runs (20 atoms, 12 bands): from 11 s (75 irreducible k-points) to 21 s (480 irreducible k-points) on 4 vCPUs (AMD EPYC), summing to 63 s.", "BoltzTraP2, band interpolation and Boltzmann transport, 2 runs (20 atoms, 12 bands): 42 s (3,596 irreducible k-points) and 4.9 min (10,168 irreducible k-points) on 32 vCPUs.", "Together these used 17 vCPU-hours."]}}